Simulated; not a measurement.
{"material": "amorphous SiO₂/largely crystalline HfO₂ with an oxide layer of 75% Gd and 25% B", "family": "dipole layers between amorphous silica and largely crystalline hafnia", "design": {"dopant": "B", "codopant": "Gd", "share": 75}, "added_cations_1e14_per_cm2": {"B": 1.81, "Gd": 5.44}, "method": "Learned potentials made this structure. NEP89 quenched the two films, and PET-MAD relaxed them, and then, with every mass set to 25 u, melted the middle of the stack at 5000 K, held it at 3200 K for 4.5 ps, cooled it to 1400 K in 9 ps and then to 100 K, and relaxed it. r²SCAN in VASP at 420 eV (PAW, Γ point, dipole correction) then relaxed it for up to 12 steps, towards 0.12 eV/Å. Atoms tagged 0 stayed where the potentials put them, and those tagged 2 moved as one body. A threshold shift is the vacuum step of a blank, which is the same stack with a layer of HfO₂, less this stack's. The learned potential is poor for open 4f shells, so it melted Y in place of Gd, and only the DFT relaxation tells the two apart. There Gd is trivalent, with its 4f electrons held in the core, so their levels are left out of the gap. Our DFT code has no PAW file of Eu, Gd or Yb with 4f in the core, so VASP calculated these cells. The undoped ones are our DFT code's.", "check_against_measurements": "This method missed its check: for six elements, differences between mean shifts were 0.32 V off, where 0.25 was allowed and predicting no change gives 0.44. That supports a large change's direction, and not its size. The other quantities are unchecked. No measured shift was compared for B. Measured with Gd alone, in other stacks: about −0.35 V from a cap of unknown dose, though +0.11 V without the gate's silicon overlayer (Caraveo-Frescas et al., Applied Physics Letters, 2012).", "limits": "There is no silicon channel, gate metal or fixed charge, and the layer was put at the interface by hand. The potentials have no explicit long-range electrostatics. PET-MAD's energies favour large dipoles more than r²SCAN's do, so it probably exaggerates differences between layers. The slab's free faces can set its gap. The melt's height is fixed by an assumed volume for each oxide, which the added thickness mostly repeats.", "note": "This is one small glass. Its step scatters from glass to glass by 0.6 to 1.2 V, depending on the layer, so only the mean of many is a prediction. A state's shares are of its weight inside VASP's PAW spheres, and another division would give other shares.", "zero_of_the_shifts": "The blank only adds HfO₂ to HfO₂, which should shift nothing, yet its vacuum step lies 0.26 ± 0.05 V from that of the stack with no layer, for an unknown cause. So the zero of these shifts is unsure by about that much, and those from the blank were mostly more negative than the measured ones.", "threshold_shift_of_all_cells_V": {"mean": -0.361, "standard_error": 0.087, "cells": 128, "mean_from_the_stack_with_no_layer": -0.096}, "r2SCAN": {"vacuum_step_hafnia_less_silica_eV": -1.889, "slab_gap_eV": 4.177, "highest_filled_state_shares": {"Si": 0.01, "O": 0.95, "Hf": 0.0, "Gd": 0.05, "B": 0.0}, "lowest_empty_state_shares": {"Si": 0.0, "O": 0.14, "Hf": 0.86, "Gd": 0.0, "B": 0.0}, "threshold_shift_V": -0.194, "largest_force_left_eV_per_angstrom": 0.136, "dopants": {"B": {"effective_coordination_number": 2.94, "oxygen_bond_angstrom": 1.372, "share_of_its_oxygens_on_Si": 0.5, "share_of_its_oxygens_on_Hf": 0.0}, "Gd": {"effective_coordination_number": 4.94, "oxygen_bond_angstrom": 2.264, "share_of_its_oxygens_on_Si": 0.62, "share_of_its_oxygens_on_Hf": 0.52}}, "Si_O_Si_bridges": 37, "oxygens_on_one_Si": 22, "O_O_bonds": 0}, "structure_from_the_learned_potentials": {"cell_angstrom": [10.5, 10.5, 29.0], "elements": "Si Si Si O O Si O Si O O O O O Si O Si O Si O O O Si O O Si O O O O O Si Si Si O Si Si O Si O O O O Si O Si O O O O O Si Si O O O Si Si O O O Si O O Si O O O O O O O O Hf O O O Hf O O O O O O O O O O O Hf Hf O O O O Hf O Hf Hf Hf Hf Hf O O O O Hf O Hf O Hf Hf O O O O Hf O O Hf O Hf Hf Hf O O Hf Hf O Hf Hf O O O O Hf O O O O O O O O O O O Gd O B O O B O O Gd O Gd O O Gd Gd Gd O O", "tags": "10000010011110101010001000001111110011000001101000111111111011110110100012221221221222211111122111212121121212221121112221122111221221211122122111111111111111111111", "positions_angstrom": [[4.025, 7.317, 11.75], [4.351, 6.326, 8.78], [2.448, 8.462, 7.931], [2.838, 4.144, 6.091], [7.627, 9.33, 5.233], [5.653, 1.527, 7.68], [4.979, 0.88, 9.004], [7.677, 0.293, 5.927], [6.146, 0.677, 6.361], [4.959, 3.612, 12.593], [7.798, 6.121, 9.913], [3.95, 6.49, 10.341], [2.679, 8.244, 11.974], [7.079, 5.138, 6.033], [10.401, 5.089, 14.513], [1.261, 4.443, 6.34], [0.047, 1.653, 14.701], [0.442, 7.311, 6.281], [3.311, 0.035, 10.939], [1.574, 8.473, 6.547], [0.241, 3.421, 5.539], [9.214, 2.897, 5.856], [7.127, 3.833, 11.395], [8.537, 1.519, 5.196], [8.112, 7.9, 5.863], [5.745, 7.101, 8.621], [7.882, 7.853, 7.484], [10.353, 6.924, 7.732], [2.547, 4.047, 11.516], [7.136, 8.964, 14.844], [0.306, 7.202, 9.281], [8.51, 9.603, 15.371], [8.204, 4.755, 10.672], [0.753, 5.883, 10.244], [7.291, 6.694, 8.473], [4.309, 4.074, 6.769], [3.289, 4.633, 16.592], [3.542, 3.421, 15.49], [3.362, 9.729, 8.279], [4.557, 2.524, 7.081], [8.149, 4.062, 5.471], [8.451, 0.153, 7.345], [8.473, 1.536, 8.214], [9.83, 7.69, 10.553], [3.426, 0.5, 9.353], [7.405, 5.312, 7.625], [1.433, 8.337, 9.196], [3.285, 7.091, 7.845], [7.002, 2.208, 8.283], [9.685, 7.836, 5.429], [2.689, 9.849, 12.269], [3.561, 4.395, 12.661], [9.202, 5.316, 11.881], [6.364, 1.351, 12.373], [0.512, 6.794, 12.936], [3.679, 1.194, 19.021], [0.504, 0.118, 14.178], [9.083, 1.335, 9.719], [1.422, 10.053, 15.39], [4.376, 4.826, 8.204], [6.432, 2.928, 12.611], [5.289, 8.214, 12.093], [10.158, 2.515, 11.531], [10.34, 6.466, 11.535], [0.984, 4.418, 7.96], [2.367, 1.671, 9.157], [1.232, 10.461, 12.737], [9.368, 2.627, 7.454], [2.885, 4.187, 14.16], [7.318, 6.586, 5.298], [1.026, 5.926, 5.703], [5.529, 4.662, 5.843], [0.718, 10.006, 19.671], [3.749, 6.44, 21.981], [6.236, 1.193, 23.74], [3.749, 9.939, 21.983], [6.634, 2.717, 19.656], [6.279, 6.44, 21.783], [1.032, 6.436, 21.804], [2.999, 6.528, 18.531], [6.236, 4.691, 23.737], [3.437, 1.186, 23.801], [4.966, 1.216, 20.044], [8.676, 8.187, 23.804], [0.991, 4.686, 23.76], [6.236, 8.196, 23.733], [9.006, 2.933, 21.989], [5.736, 3.151, 17.984], [6.607, 9.652, 19.64], [6.927, 7.515, 16.648], [3.216, 2.704, 18.628], [2.412, 4.642, 19.893], [4.861, 8.556, 20.098], [6.278, 9.947, 21.779], [2.288, 6.437, 23.384], [0.034, 10.48, 17.792], [1.239, 6.426, 19.638], [9.394, 4.672, 18.169], [10.124, 1.184, 22.284], [10.024, 1.618, 16.763], [7.529, 9.938, 23.368], [0.017, 8.149, 20.193], [1.033, 9.938, 21.803], [8.351, 0.581, 16.066], [2.316, 0.864, 19.847], [2.288, 2.935, 23.383], [7.894, 4.344, 19.584], [10.121, 4.684, 22.286], [5.43, 6.499, 18.196], [7.529, 6.437, 23.37], [2.288, 9.937, 23.384], [9.005, 9.935, 21.987], [10.424, 4.705, 20.039], [1.98, 8.727, 18.641], [6.281, 2.936, 21.781], [1.344, 2.868, 19.737], [7.476, 0.966, 19.299], [7.596, 7.999, 19.845], [7.529, 2.934, 23.37], [3.436, 8.187, 23.8], [4.867, 4.689, 22.264], [3.989, 4.691, 18.548], [4.015, 8.278, 18.26], [1.033, 2.931, 21.801], [3.752, 2.938, 21.985], [6.828, 6.153, 19.617], [3.56, 0.06, 15.707], [0.216, 6.25, 17.928], [4.866, 8.191, 22.262], [4.868, 1.189, 22.264], [6.054, 8.996, 17.748], [0.992, 8.188, 23.761], [8.675, 4.684, 23.801], [5.729, 6.668, 15.452], [10.122, 8.187, 22.286], [5.29, 4.672, 20.15], [10.378, 1.312, 20.212], [8.658, 3.147, 16.879], [0.992, 1.188, 23.761], [8.678, 1.183, 23.802], [7.957, 6.096, 17.75], [9.006, 6.436, 21.991], [3.435, 4.688, 23.799], [3.508, 8.458, 16.256], [5.103, 3.43, 15.246], [7.487, 3.134, 13.883], [0.726, 8.267, 16.751], [0.395, 3.05, 17.967], [0.568, 6.219, 14.232], [9.117, 3.714, 9.814], [3.633, 10.127, 13.585], [9.389, 2.46, 10.427], [8.98, 8.426, 16.41], [2.877, 1.977, 15.766], [3.652, 6.434, 15.17], [3.876, 0.108, 17.843], [1.401, 3.476, 9.79], [9.614, 9.761, 14.168], [1.357, 6.903, 15.124], [9.624, 3.419, 13.493], [5.84, 9.985, 13.292], [6.654, 2.311, 16.027], [5.401, 0.546, 15.302], [3.85, 6.057, 12.849]]}, "structure_after_r2SCAN": {"cell_angstrom": [10.5, 10.5, 29.0], "elements": "Si Si Si O O Si O Si O O O O O Si O Si O Si O O O Si O O Si O O O O O Si Si Si O Si Si O Si O O O O Si O Si O O O O O Si Si O O O Si Si O O O Si O O Si O O O O O O O O Hf O O O Hf O O O O O O O O O O O Hf Hf O O O O Hf O Hf Hf Hf Hf Hf O O O O Hf O Hf O Hf Hf O O O O Hf O O Hf O Hf Hf Hf O O Hf Hf O Hf Hf O O O O Hf O O O O O O O O O O O Gd O B O O B O O Gd O Gd O O Gd Gd Gd O O", "tags": "10000010011110101010001000001111110011000001101000111111111011110110100012221221221222211111122111212121121212221121112221122111221221211122122111111111111111111111", "positions_angstrom": [[4.094, 7.189, 11.747], [4.351, 6.326, 8.78], [2.448, 8.462, 7.931], [2.838, 4.144, 6.091], [7.627, 9.33, 5.233], [5.653, 1.527, 7.68], [5.013, 0.861, 8.993], [7.677, 0.293, 5.927], [6.146, 0.677, 6.361], [4.927, 3.422, 12.448], [7.83, 6.129, 9.896], [3.956, 6.413, 10.332], [2.777, 8.147, 11.982], [7.079, 5.138, 6.033], [10.475, 5.147, 14.512], [1.261, 4.443, 6.34], [0.267, 1.586, 14.573], [0.442, 7.311, 6.281], [3.494, -0.087, 10.885], [1.574, 8.473, 6.547], [0.241, 3.421, 5.539], [9.214, 2.897, 5.856], [7.068, 3.871, 11.309], [8.537, 1.519, 5.196], [8.112, 7.9, 5.863], [5.745, 7.101, 8.621], [7.882, 7.853, 7.484], [10.353, 6.924, 7.732], [2.494, 4.008, 11.473], [7.366, 8.862, 14.702], [0.296, 7.216, 9.278], [8.744, 9.51, 15.208], [8.211, 4.76, 10.662], [0.714, 5.889, 10.239], [7.291, 6.694, 8.473], [4.309, 4.074, 6.769], [3.471, 4.467, 16.483], [3.635, 3.246, 15.377], [3.362, 9.729, 8.279], [4.557, 2.524, 7.081], [8.149, 4.062, 5.471], [8.451, 0.153, 7.345], [8.473, 1.536, 8.214], [9.803, 7.719, 10.533], [3.474, 0.471, 9.346], [7.405, 5.312, 7.625], [1.44, 8.334, 9.202], [3.285, 7.091, 7.845], [7.002, 2.208, 8.283], [9.685, 7.836, 5.429], [2.848, 9.76, 12.197], [3.568, 4.257, 12.584], [9.184, 5.324, 11.888], [6.515, 1.296, 12.207], [0.498, 6.843, 12.894], [3.948, 1.095, 18.844], [0.69, 0.067, 14.01], [9.082, 1.318, 9.716], [1.625, 9.954, 15.186], [4.376, 4.826, 8.204], [6.457, 2.869, 12.48], [5.392, 8.032, 12.083], [10.078, 2.458, 11.6], [10.3, 6.487, 11.518], [0.984, 4.418, 7.96], [2.383, 1.616, 9.208], [1.414, 10.454, 12.575], [9.368, 2.627, 7.454], [2.919, 4.0, 14.083], [7.318, 6.586, 5.298], [1.026, 5.926, 5.703], [5.529, 4.662, 5.843], [1.011, 9.91, 19.479], [4.051, 6.344, 21.75], [6.538, 1.098, 23.509], [4.051, 9.843, 21.752], [6.905, 2.642, 19.451], [6.58, 6.344, 21.552], [1.333, 6.34, 21.573], [3.272, 6.421, 18.276], [6.537, 4.595, 23.506], [3.739, 1.09, 23.57], [5.252, 1.122, 19.842], [8.978, 8.092, 23.572], [1.293, 4.59, 23.529], [6.538, 8.1, 23.502], [9.307, 2.837, 21.758], [5.984, 3.108, 17.799], [6.882, 9.558, 19.41], [7.187, 7.414, 16.456], [3.497, 2.612, 18.465], [2.693, 4.557, 19.688], [5.15, 8.466, 19.896], [6.58, 9.851, 21.548], [2.59, 6.341, 23.153], [0.338, 10.377, 17.613], [1.524, 6.321, 19.424], [9.679, 4.581, 17.929], [10.425, 1.089, 22.053], [10.283, 1.514, 16.595], [7.831, 9.842, 23.137], [0.295, 8.05, 19.975], [1.334, 9.842, 21.572], [8.611, 0.478, 15.93], [2.585, 0.78, 19.67], [2.589, 2.84, 23.152], [8.184, 4.225, 19.335], [10.422, 4.589, 22.055], [5.715, 6.41, 18.026], [7.831, 6.342, 23.14], [2.59, 9.841, 23.153], [9.307, 9.84, 21.756], [10.709, 4.614, 19.823], [2.297, 8.622, 18.534], [6.582, 2.84, 21.55], [1.621, 2.776, 19.528], [7.721, 0.896, 19.034], [7.867, 7.913, 19.609], [7.83, 2.838, 23.139], [3.738, 8.091, 23.569], [5.169, 4.594, 22.033], [4.267, 4.59, 18.372], [4.29, 8.175, 18.085], [1.335, 2.835, 21.57], [4.053, 2.842, 21.754], [7.127, 6.055, 19.398], [3.754, -0.069, 15.554], [0.498, 6.136, 17.737], [5.168, 8.095, 22.031], [5.17, 1.093, 22.033], [6.308, 8.898, 17.547], [1.294, 8.092, 23.53], [8.977, 4.588, 23.57], [5.978, 6.55, 15.303], [10.423, 8.091, 22.055], [5.597, 4.572, 19.946], [10.662, 1.22, 20.001], [8.971, 3.101, 16.546], [1.294, 1.093, 23.53], [8.98, 1.088, 23.571], [8.239, 6.006, 17.552], [9.308, 6.341, 21.76], [3.737, 4.593, 23.568], [3.703, 8.374, 16.11], [5.182, 3.236, 15.07], [7.498, 3.11, 13.762], [1.003, 8.193, 16.608], [0.635, 2.94, 17.788], [0.682, 6.232, 14.154], [9.136, 3.691, 9.846], [3.818, 10.05, 13.483], [9.35, 2.422, 10.473], [9.239, 8.333, 16.23], [2.987, 1.807, 15.702], [3.855, 6.282, 15.102], [4.136, 0.0, 17.677], [1.33, 3.407, 9.772], [9.795, 9.723, 13.97], [1.607, 6.842, 14.958], [9.662, 3.412, 13.58], [6.054, 9.886, 13.117], [6.832, 2.199, 15.86], [5.593, 0.406, 15.155], [3.926, 5.899, 12.807]]}, "run_times": ["melt and quench of 2 cells with the learned potential PET-MAD, 64 runs (164 atoms): 2,567 to 9,556 s each on 4 vCPUs (AMD EPYC, Intel Xeon).", "r²SCAN relaxation in VASP, 128 runs (164 atoms): 756 to 5,720 s each on 16 vCPUs (AMD EPYC, Intel Xeon).", "HSE06 single point in VASP, 4 runs (164 atoms): 1,456 to 2,248 s each on 16 vCPUs (AMD EPYC, Intel Xeon)."]}